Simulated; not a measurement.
{"formula": "MnSO3", "space_group": "R-3", "property": "orbital make-up of the electronic states", "method": {"name": "r²SCAN+U (U = 1.7 eV on Mn), with Löwdin's projections of the states", "program": "our DFT code", "known_error": "In our tests on eleven compounds of Cr to Ni, VASP's U, which acts on other orbitals than our DFT code's, gave the d states 1 to 9 points more of the valence edge, in one made the lowest empty state another band's, and moved the d states' centre up by up to 0.4 eV and the anion's p down by up to 0.6 in the five where those were compared, while another choice of orbitals often changes a share by 10 to 60% of itself."}, "notes": ["Our DFT code projects the states on free atoms' orbitals, made orthogonal by Löwdin's method, and our own script averages over energy, so counts and shares are approximate.", "A shell's centre is the mean energy of the middle 80% of its filled states, over all its element's atoms, and its marks are the means around their 10% and 90% points. Its count includes its share of the bonds, so a formally empty shell has one too.", "What a shell has below the lowest energy that is counted, as in the 2s bands of N, O and F, is left out, so its count can be short.", "Energies are from the valence-band top, and states are counted down to −12 eV. A shell may have gaps between its marks, so its centre is a mean and needn't be a level. Weight in a distant band can pull a mark far out, and the centre too.", "The U lowers the filled states of the shell that it acts on and raises the empty ones, so these figures depend on its size.", "The shares of the highest filled and the lowest empty state are means over any states that are degenerate with them. Those within 0.3 eV can differ, since a flatter band nearby can outweigh that state.", "The rest of the states lies in shells that aren't named, such as most elements' outer s, or in no orbital, as between the atoms. Most metals' empty p shells aren't projected on, so their neighbours' counts and shares take in part of that weight.", "The remaining notes are on the crystal's structure and ground state.", "In our tests on oxides of divalent Mn or Ni, the gap in r²SCAN with a U was mostly too narrow, by up to 1.8 eV.", "r²SCAN+U can choose the wrong magnetic order, or give one to a crystal that really has none."], "structure": {"cell": {"a": 12.96, "c": 8.009}, "sites": [["Mn", "18f", 0.0458, 0.2704, 0.0895], ["S", "18f", 0.0148, 0.1707, 0.6951], ["O", "18f", 0.0136, 0.7335, 0.3664], ["O", "18f", 0.0343, 0.8548, 0.1243], ["O", "18f", 0.0897, 0.8488, 0.7211]], "relaxed_in": "r²SCAN+U (U = 1.7 eV on Mn)", "starting_structure": "a measured one from the Crystallography Open Database"}, "values": {"filled_shells": {"Mn 3d": {"electrons_per_atom": 5.2, "centre_eV": -2.46, "lower_mark_eV": -4.9, "upper_mark_eV": -0.7}, "S 3p": {"electrons_per_atom": 2.1, "centre_eV": -5.76, "lower_mark_eV": -7.8, "upper_mark_eV": -1.0}, "O 2p": {"electrons_per_atom": 5.0, "centre_eV": -4.28, "lower_mark_eV": -8.2, "upper_mark_eV": -1.3}}, "shares_within_0.3_eV_of_the_valence_band_top_percent": {"O 2p": 46, "Mn 3d": 30, "S 3p": 12, "the rest": 12}, "shares_within_0.3_eV_of_the_conduction_band_bottom_percent": {"Mn 3d": 72, "S 3p": 13, "O 2p": 5, "the rest": 11}, "shares_of_the_highest_filled_state_percent": {"O 2p": 48, "Mn 3d": 29, "S 3p": 12, "the rest": 11}, "shares_of_the_lowest_empty_state_percent": {"Mn 3d": 56, "S 3p": 21, "O 2p": 8, "the rest": 15}}, "ground_state": {"method": "r²SCAN+U", "program": "our DFT code", "energy_above_hull_meV_per_atom": 89, "magnetic_order": "antiferromagnetic"}, "run_times": {"this_property": ["Our DFT code, r²SCAN+U single point with density of states (60 atoms, 3×3×3 k-mesh, 6×6×6 k-mesh for the density of states, spin-polarised): 2.4 min on 16 vCPUs (AMD EPYC)."]}}